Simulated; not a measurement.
{"formula": "W3CrP8", "space_group": "Cm", "property": "band gap", "method": {"name": "HSE06, without phonons or spin–orbit coupling", "program": "dft", "known_error": "In our tests HSE06 closed several narrow gaps, of up to 0.3 eV, and an optical one of 0.75 eV. A zero can also be false where the real crystal has a lower symmetry."}, "notes": ["The run keeps the crystal's symmetry, so it could miss a gap that needs orbitals or charges to order.", "The remaining notes are on the crystal's structure and ground state.", "r²SCAN puts the magnetic metals Cr, Fe and Co too low in energy beside many of their compounds, so one that has been made can seem unstable, most of all where that element is among its competing phases.", "r²SCAN can give a metal moments that are too large, or that the real one lacks, and can choose the wrong order."], "values": {"band_gap_eV": 0.0}, "structure": {"cell": {"a": 8.449, "b": 3.195, "c": 12.877, "beta": 95.36}, "sites": [["W", "2a", 0, 0, 0], ["W", "2a", 0.1071, 0, 0.7889], ["W", "2a", 0.4953, 0, 0.4899], ["Cr", "2a", 0.612, 0, 0.2897], ["P", "2a", 0.1781, 0, 0.1642], ["P", "2a", 0.1998, 0, 0.4347], ["P", "2a", 0.4033, 0, 0.8443], ["P", "2a", 0.4328, 0, 0.1366], ["P", "2a", 0.6756, 0, 0.6536], ["P", "2a", 0.704, 0, 0.9467], ["P", "2a", 0.9067, 0, 0.3428], ["P", "2a", 0.9266, 0, 0.6275]], "relaxed_in": "r²SCAN", "starting_structure": "a calculated one from the Materials Project"}, "ground_state": {"method": "r²SCAN", "program": "dft", "energy_above_hull_meV_per_atom": 52, "band_gap_eV": 0.0, "band_gap_with_spin_orbit_eV": 0.0, "magnetic_order": "antiferromagnetic"}, "notes_on_the_results": {"notes": ["The valence and conduction bands overlap, by at least 0.45 eV."]}, "run_times": {"this_property": ["HSE06 single point with band energies (24 atoms, 56 k-points, bands at 9 k-points, spin-polarised): 96 s on 32 vCPUs (AMD EPYC).", "HSE06 single point (24 atoms, 56 k-points, spin-polarised): 55 s on 32 vCPUs (Intel Xeon).", "Together these used 81 vCPU-minutes."]}}